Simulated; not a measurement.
{"reaction": "[Zn(H₂O)₆]²⁺ + C₂H₃N ⇌ [Zn(C₂H₃N)(H₂O)₅]²⁺ + H₂O", "what": "Binding of C₂H₃N, to give Zn(II) with 1 × acetonitrile, at a net charge of +2", "ligand": {"name": "acetonitrile", "as_a_neutral_molecule": "C₂H₃N", "SMILES_without_its_movable_protons,_and_with_its_donors_numbered": "CC#[N:1]"}, "about": "An equilibrium in water at 25 °C and infinite dilution, of the sort that decides what wet etches, cleans and polishes dissolve and keep in solution. A complex here has one central atom, and is given in its lowest form found, with whatever number of bound waters that has. Ions and ligands are crossed to fill series, so many of these species would really precipitate, polymerise or react further, or form too slowly to be seen, and none of that is considered.", "series": ["Binding of C₂H₃N, to give M(II) with 1 × acetonitrile, at a net charge of +2", "Binding of L, with a charge of 0, to give Zn(II) with 1 × L, at a net charge of +2", "Binding of C₂H₃N, to give Zn(II) with n × acetonitrile, at a net charge of +2"], "method": {"solvent": "There are two models of the water, both inside a continuum. The fuller one gives each solute 12 explicit outer waters, beyond any that are bound to its centre. The other has no outer waters. The continuum has no hydrogen bonds, and hydrates small or highly charged ions too weakly, so without outer waters a reaction that neutralises charge is often too favourable by many powers of ten.", "structures": "The learned potential OrbMol-v2, with a cheap continuum and corrections from DFT, searched the number of bound waters, the donors, the protons' places, the shape and the conformation. The lowest forms were then relaxed in B3LYP-D4 by PySCF, in C-PCM water with SMD's radii, with def2-SVP on H to F, def2-TZVP on heavier atoms (less the main groups' f functions), and diffuse functions on N, chalcogens and halogens. They were ranked by their free energy in ωB97M-V, the main method, less 8 kJ/mol for each bound water, which is our estimate of its gain from outer waters. The lowest was given outer waters, as were any close second and any likely form with one or two more bound waters, which may last only among outer ones. The lowest of those was then taken, by that method and the potential's vibrations, or by DFT's own where those were in doubt. It's used in every method. The model with no outer waters uses the form from which that cluster was begun, which needn't be its own lowest. Except under its clusters, a species is described below as it is with no outer waters.", "outer_waters": "The learned potential searched about 250 arrangements of the outer waters on that form, and B3LYP-D4 relaxed the whole of the likeliest cluster in which the solute keeps its protons and ligands. Its vibrations are from one-sided differences of DFT's forces, less the potential's estimate of their anharmonic error. A solute X has the chemical potential of X(H₂O)₁₂, less that of (H₂O)₁₂ at a twelfth of the liquid's concentration. One minimum so stands for the liquid's many arrangements. Bound waters may come off as it relaxes, which leaves more than 12 outer ones, and those further ones are subtracted at water's own chemical potential. The solute's conformation isn't searched again among the waters, so it may keep an inner hydrogen bond that they would really open. A free ligand, or an ion with only water's ligands, usually has the mean of two or three independent searches. Any CCSD(T) value with outer waters is ωB97M-V's, plus what CCSD(T) changes in the reaction without them, in which each proton is for this counted as H₃O⁺ less H₂O. There is none if a species has another form among the waters.", "free_energies": "All methods share the terms for nuclear motion: a rigid rotor with B3LYP-D4's unscaled harmonic vibrations, from differences of its forces, with Grimme's free-rotor entropy for modes under about 100 cm⁻¹. Small imaginary wavenumbers, which waters' nearly free turns often give, count as real. The terms include the spin's multiplicity and the symmetry number, which for a complex and its clusters is that of its donors on the nearest ideal polyhedron, halved if it's chiral and its ligand isn't. A linear complex has the whole molecule's, if that is larger. Other forms, conformers and orbital degeneracy aren't counted. Solutes are at 1 mol/L, and water is the pure liquid.", "energies": "Final energies are single points by PySCF, in the def2-TZVPD basis with density fitting, in SMD's continuum of water at 25 °C, with SMD18's radii for Br and I and at least 2 Å for each metal. Elements past Kr have def2's scalar-relativistic core potentials, and there is no other relativity, no spin–orbit coupling and no counterpoise correction. The second continuum is C-PCM, with 1.2 times the van der Waals radii (1.32 Å for H, and at least 2.4 Å for metals) and no surface tensions. The values in a vacuum are on the same structures. There most ions with two or more negative charges don't bind their last electrons, which only the basis holds in. CCSD(T) is a composite estimate of its basis limit in a vacuum, with ωB97M-V's solvation energy added: Hartree–Fock in quadruple zeta, MP2's correlation extrapolated from triple and quadruple zeta (both by PySCF), and Psi4's DLPNO-CCSD(T) less its local MP2 in triple zeta, with its normal cut-offs, but for a tight one on pairs and looser ones on triples. The bases are jun-cc-pV(n+d)Z for H, B to F and Al to Cl, cc-pwCVnZ for the d block, and aug-cc-pwCVnZ less its highest diffuse shell for the heavier p block, with core potentials from Cu on. The d block's outer cores and the heavier p block's d shells are correlated, and other cores are frozen. On 14 small reactions of ours, the local approximation was 0.014 eV (0.6% of their mean size) from canonical CCSD(T) on average, and at most 0.04 eV (3%), and bound every complex a little too weakly.", "water": "With outer waters, a water molecule's chemical potential is the step from (H₂O)₁₂ to (H₂O)₁₃, by the means of about 16 searches of each. Without them, it's that of one molecule in the continuum, at 55.34 mol/L.", "properties": "Charges, spins and Wiberg's bond orders are of ωB97M-V's orbitals in SMD, in intrinsic atomic orbitals that are built on the free atoms' Hartree–Fock orbitals. The frontier levels are that calculation's too, where the lowest empty one is often a diffuse state, and the dipole is about the centre of mass.", "tests": "Of 464 species that were searched again with twice the starts, 13 came out over 14 kJ/mol lower with outer waters, which is 2.5 powers of ten in a constant, and 13 as much higher. The largest fall was 25 kJ/mol. Of 925 searches of outer waters on ions that had several, 1 ended over 25 kJ/mol above their middle one, or the lower of two. Such a stray is left out, but wouldn't be noticed in a complex with a ligand, which nearly always has only one. In 189 reactions with no outer waters, ωB97M-V/def2-QZVPPD was 2.9 kJ/mol from the main method on average (4.2% of their free energies' mean size). In 189 reactions with no outer waters, ωB97M-V by Psi4 was 0.9 kJ/mol from the main method on average (1.3% of their free energies' mean size).", "runs": "The runs below include those on rival forms, whose warnings needn't apply to the forms that are used."}, "results": [{"model": "with 12 outer waters", "equation": "[Zn(H₂O)₆]²⁺ + C₂H₃N ⇌ [Zn(C₂H₃N)(H₂O)₅]²⁺ + H₂O", "known_error": "Against 553 binding constants that were measured, or follow from measured constants, ωB97M-V's values with 12 outer waters were 2.5 powers of ten off on average (50% of their mean size), with a mean error of +1.8. The other methods' average misses were: PBE0-D3(BJ) 3.3, r²SCAN-D4 2.9, CCSD(T) 2.5 (on 131). Between like-charged cases that differ only in the ion or the ligand, the 2741 changes were off by 67% of their measured mean size, and 92% of the 1754 of a power of ten or more had the right sign. Within one oxidation state, the 2708 changes were off by 67% of their measured mean size, and 92% of the 1736 of a power of ten or more had the right sign. The check of ωB97M-V, whose marks were 2 powers of ten, 50% and 85%, was missed. For the 270 with a ligand that we class, like this one, as binding by one donor, the mean error was +0.3, with a standard deviation of 1.9. For the 78 with this case's charges, the mean error was +2.4, with a standard deviation of 1.8. For the 45 with this ion, the mean error was +2.7, with a standard deviation of 2.1. Too few have this ligand to give an error for those.", "scatter": "Independent searches of one solute's outer waters scatter by about 6 kJ/mol, which here is a standard deviation of about 1.3 in the value.", "log₁₀ K of binding": {"ωB97M-V": 1.2, "PBE0-D3(BJ)": 2.0, "r²SCAN-D4": 1.6, "CCSD(T)": 0.7}, "agreement": "The 4 methods agree in sign, and span 1.3, or 108% of ωB97M-V's value. They share the structures and the model of the water, whose errors aren't in that spread."}, {"model": "with no outer waters", "equation": "[Zn(H₂O)₆]²⁺ + C₂H₃N ⇌ [Zn(C₂H₃N)(H₂O)₅]²⁺ + H₂O", "known_error": "Against 553 binding constants that were measured, or follow from measured constants, ωB97M-V's values with no outer waters were 9.3 powers of ten off on average (185% of their mean size), with a mean error of +9.3. The other methods' average misses were: PBE0-D3(BJ) 10.0, r²SCAN-D4 10.1, LC-ωPBE-D3(BJ) 10.4, CCSD(T) 9.1 (on 188). Between like-charged cases that differ only in the ion or the ligand, the 2741 changes were off by 121% of their measured mean size, and 93% of the 1754 of a power of ten or more had the right sign. Within one oxidation state, the 2708 changes were off by 120% of their measured mean size, and 93% of the 1736 of a power of ten or more had the right sign. The check of ωB97M-V, whose marks were 2 powers of ten, 50% and 85%, was missed. For the 270 with a ligand that we class, like this one, as binding by one donor, the mean error was +6.9, with a standard deviation of 5.1. For the 78 with this case's charges, the mean error was +4.3, with a standard deviation of 3.5. For the 45 with this ion, the mean error was +8.0, with a standard deviation of 5.3. Too few have this ligand to give an error for those.", "log₁₀ K of binding": {"ωB97M-V": -0.6, "PBE0-D3(BJ)": -0.1, "r²SCAN-D4": -0.4, "LC-ωPBE-D3(BJ)": 0.2, "CCSD(T)": -1.0}, "agreement": "The 5 methods differ in sign, and span 1.2. They share the structures and the model of the water, whose errors aren't in that spread.", "in_another_continuum": {"ωB97M-V in C-PCM": -1.2}}], "free_energy's_parts_kJ_per_mol": {"ωB97M-V energy in a vacuum": -73.4, "ωB97M-V SMD solvation": 69.4, "B3LYP-D4 nuclear motion, with spin and symmetry": 7.3, "total with no outer waters": 3.3, "ωB97M-V change to the model with outer waters": -9.9, "total with 12 outer waters": -6.7}, "species": [{"species": "[Zn(H₂O)₆]²⁺", "spin": "singlet", "coordination_number": 6, "shape": "octahedral", "bonds_to_the_centre": [{"donor": "H₂O", "B3LYP-D4_lengths_Å": [2.12, 2.12, 2.121, 2.125, 2.128, 2.128], "ωB97M-V_bond_orders": [0.11, 0.11, 0.11, 0.11, 0.11, 0.11]}], "ωB97M-V_charges_e": {"Zn": 1.58, "H₂O, on average": 0.07}, "most_positive_proton": {"on": "O", "ωB97M-V_charge_e": 0.436, "B3LYP-D4_bond_length_Å": 0.971}, "ωB97M-V_levels_eV": {"highest filled": -12.048, "lowest empty": 0.319}, "ωB97M-V_dipole_D": 6.14, "ωB97M-V_SMD_solvation_energy_kJ_per_mol": -912.2, "CCSD_T1_diagnostic": 0.0096, "B3LYP-D4_zero_point_energy_kJ_per_mol": 382.4, "B3LYP-D4_symmetric_stretch_of_the_bonds_to_the_centre_cm⁻¹": 347, "symmetry_number": 24, "searched": {"relaxations by the learned potential": 264, "constitutions ranked by DFT": 9, "forms that DFT began to relax": 6}, "other_forms": [{"form": "[Zn(H₂O)₅]²⁺", "spin": "singlet", "shape": "trigonal bipyramidal", "donors": {"H₂O": 5}, "free_energy_above_it_with_no_outer_waters_kJ_per_mol": {"ωB97M-V": 15.4, "PBE0-D3(BJ)": 12.4, "r²SCAN-D4": 18.5, "LC-ωPBE-D3(BJ)": 10.0}}], "its_clusters_with_outer_waters": [{"hydrogen_bonds_given_to_the_outer_waters": 12, "hydrogen_bonds_taken_from_them": 5, "ωB97M-V_charge_on_them_e": 0.56, "B3LYP-D4_bonds_to_the_centre_Å": {"H₂O": [2.102, 2.126, 2.15, 2.161, 2.169, 2.171]}, "ωB97M-V_chemical_potential_less_that_with_no_outer_waters_kJ_per_mol": -14.2}, {"hydrogen_bonds_given_to_the_outer_waters": 12, "hydrogen_bonds_taken_from_them": 5, "ωB97M-V_charge_on_them_e": 0.54, "B3LYP-D4_bonds_to_the_centre_Å": {"H₂O": [2.125, 2.137, 2.139, 2.141, 2.162, 2.184]}, "ωB97M-V_chemical_potential_less_that_with_no_outer_waters_kJ_per_mol": -15.3}, {"hydrogen_bonds_given_to_the_outer_waters": 11, "hydrogen_bonds_taken_from_them": 4, "ωB97M-V_charge_on_them_e": 0.56, "B3LYP-D4_bonds_to_the_centre_Å": {"H₂O": [2.119, 2.123, 2.126, 2.138, 2.162, 2.198]}, "ωB97M-V_chemical_potential_less_that_with_no_outer_waters_kJ_per_mol": -17.9}]}, {"species": "C₂H₃N", "spin": "singlet", "ωB97M-V_most_negative_donor's_charge_e": -0.41, "ωB97M-V_levels_eV": {"highest filled": -11.78, "lowest empty": 1.219}, "ωB97M-V_dipole_D": 5.35, "ωB97M-V_SMD_solvation_energy_kJ_per_mol": -17.9, "CCSD_T1_diagnostic": 0.0126, "B3LYP-D4_zero_point_energy_kJ_per_mol": 117.6, "symmetry_number": 3, "searched": {"relaxations by the learned potential": 88, "constitutions ranked by DFT": 1, "forms that DFT began to relax": 1}, "its_clusters_with_outer_waters": [{"hydrogen_bonds_given_to_the_outer_waters": 0, "hydrogen_bonds_taken_from_them": 1, "ωB97M-V_charge_on_them_e": -0.06, "ωB97M-V_chemical_potential_less_that_with_no_outer_waters_kJ_per_mol": 25.1}, {"hydrogen_bonds_given_to_the_outer_waters": 0, "hydrogen_bonds_taken_from_them": 1, "ωB97M-V_charge_on_them_e": -0.05, "ωB97M-V_chemical_potential_less_that_with_no_outer_waters_kJ_per_mol": 14.4}, {"hydrogen_bonds_given_to_the_outer_waters": 0, "hydrogen_bonds_taken_from_them": 1, "ωB97M-V_charge_on_them_e": -0.06, "ωB97M-V_chemical_potential_less_that_with_no_outer_waters_kJ_per_mol": 18.5}]}, {"species": "[Zn(C₂H₃N)(H₂O)₅]²⁺", "spin": "singlet", "coordination_number": 6, "shape": "octahedral", "opposite_each_other": ["H₂O and H₂O", "H₂O and H₂O", "H₂O and N of C₂H₃N"], "bonds_to_the_centre": [{"donor": "N of C₂H₃N", "B3LYP-D4_lengths_Å": [2.091], "ωB97M-V_bond_orders": [0.15]}, {"donor": "H₂O", "B3LYP-D4_lengths_Å": [2.13, 2.135, 2.137, 2.138, 2.145], "ωB97M-V_bond_orders": [0.1, 0.11, 0.11, 0.1, 0.11]}], "ωB97M-V_charges_e": {"Zn": 1.57, "C₂H₃N": 0.09, "H₂O, on average": 0.07}, "most_positive_proton": {"on": "O", "ωB97M-V_charge_e": 0.436, "B3LYP-D4_bond_length_Å": 0.972}, "ωB97M-V_levels_eV": {"highest filled": -12.057, "lowest empty": 0.333}, "ωB97M-V_dipole_D": 5.22, "ωB97M-V_SMD_solvation_energy_kJ_per_mol": -829.9, "CCSD_T1_diagnostic": 0.0106, "B3LYP-D4_zero_point_energy_kJ_per_mol": 440.6, "symmetry_number": 4, "searched": {"relaxations by the learned potential": 264, "constitutions ranked by DFT": 8, "forms that DFT began to relax": 6}, "other_forms": [{"form": "[Zn(C₂H₃N)(H₂O)₄]²⁺", "spin": "singlet", "shape": "trigonal bipyramidal", "donors": {"N of C₂H₃N": 1, "H₂O": 4}, "free_energy_above_it_with_no_outer_waters_kJ_per_mol": {"ωB97M-V": 14.8, "PBE0-D3(BJ)": 11.0, "r²SCAN-D4": 16.4, "LC-ωPBE-D3(BJ)": 8.2}}], "B3LYP-D4_harmonic_wavenumbers_cm⁻¹": "13 24 35 43 58 68 89 93 100 105 120 127 133 136 141 159 168 192 233 276 308 310 335 385 406 409 415 421 421 423 559 561 565 570 576 966 1026 1027 1360 1392 1393 1575 1578 1578 1585 1590 2404 3050 3153 3154 3745 3746 3748 3749 3751 3821 3822 3823 3823 3825", "B3LYP-D4_atoms_Å": "Zn 0.000 0.000 0.000; C -0.996 1.538 4.321; C -0.695 1.065 2.986; N -0.455 0.688 1.921; H -1.517 2.504 4.258; H -1.637 0.803 4.831; H -0.058 1.661 4.883; O 2.065 0.455 0.292; O 0.347 -1.982 0.722; O -0.344 1.924 -0.864; O -2.041 -0.472 -0.385; O 0.453 -0.732 -1.964; H -0.013 -2.688 0.161; H -1.098 1.959 -1.475; H 2.252 1.273 0.782; H 0.751 -0.056 -2.594; H -2.529 -0.871 0.354; H 2.584 0.520 -0.526; H 1.128 -1.429 -1.994; H 0.407 2.289 -1.360; H -2.168 -1.077 -1.135; H 1.288 -2.199 0.835", "its_clusters_with_outer_waters": [{"hydrogen_bonds_given_to_the_outer_waters": 10, "hydrogen_bonds_taken_from_them": 4, "ωB97M-V_charge_on_them_e": 0.49, "B3LYP-D4_bonds_to_the_centre_Å": {"N of C₂H₃N": [2.144], "H₂O": [2.106, 2.123, 2.147, 2.158, 2.183]}, "ωB97M-V_chemical_potential_less_that_with_no_outer_waters_kJ_per_mol": -15.5}], "the_first_cluster's_B3LYP-D4_atoms_Å": "Zn 0.000 0.000 0.000; C -1.615 1.637 4.153; C -1.139 1.148 2.875; N -0.757 0.758 1.857; H -2.201 2.555 3.999; H -2.249 0.871 4.624; H -0.755 1.854 4.804; O 1.833 0.946 0.501; O 0.696 -1.785 0.874; O -0.672 1.844 -0.955; O -1.966 -0.839 -0.292; O 0.636 -0.672 -1.938; H 0.218 -2.594 0.573; H -1.661 1.887 -0.937; H 1.721 1.925 0.441; H 0.688 0.084 -2.572; H -2.239 -1.417 0.469; H 2.616 0.753 -0.083; H 1.525 -1.116 -1.968; H -0.395 1.869 -1.900; H -1.954 -1.441 -1.071; H 1.656 -2.001 0.785; O 3.073 -1.800 -2.011; H 3.319 -2.446 -2.689; H 3.228 -2.228 -1.131; O 3.981 0.657 -1.116; H 3.757 -0.139 -1.644; H 3.723 1.440 -1.653; O -3.345 1.519 -0.635; H -3.912 1.527 -1.421; H -3.060 0.582 -0.527; O -1.292 -2.557 -2.328; H -0.539 -1.924 -2.419; H -1.627 -2.732 -3.220; O -2.511 -2.623 1.664; H -3.416 -2.970 1.673; H -1.982 -3.290 1.172; O 4.933 -0.464 1.348; H 4.745 0.066 0.547; H 4.304 -0.117 2.023; O 3.330 -2.505 0.574; H 3.986 -1.836 0.912; H 3.597 -3.362 0.938; O 1.291 3.548 -0.110; H 0.403 3.201 -0.356; H 1.148 4.331 0.443; O 2.848 2.909 -2.304; H 2.383 3.309 -1.531; H 3.316 3.636 -2.741; O 0.658 1.649 -3.336; H 0.437 1.828 -4.262; H 1.482 2.156 -3.129; O -0.763 -3.938 -0.019; H -0.965 -3.640 -0.937; H -0.383 -4.826 -0.092; O 2.840 0.403 3.007; H 2.405 -0.386 3.364; H 2.365 0.593 2.163"}], "run_times": ["a search by a learned potential (OrbMol-v2, with a cheap continuum), with single points by B3LYP-D4 in C-PCM water in PySCF, 4 runs (3 to 22 atoms): 18 to 226 s each on 8 vCPUs (AMD EPYC).", "relaxation of the likeliest forms by B3LYP-D4 in C-PCM water, in PySCF, 2 runs (19 to 22 atoms): 412 to 422 s each on 8 vCPUs (AMD EPYC).", "a search by a learned potential (OrbMol-v2, with a cheap continuum), with single points and forces by B3LYP-D4 in C-PCM water in PySCF, 2 runs (19 to 22 atoms): 164 to 215 s each on 8 vCPUs (AMD EPYC).", "relaxation of the likeliest forms by B3LYP-D4 in C-PCM water, in PySCF, 2 runs (3 to 6 atoms): 17 to 21 s each on 4 vCPUs (AMD EPYC, Intel Xeon).", "vibrations by B3LYP-D4 in C-PCM water, in PySCF, 2 runs (3 to 6 atoms): 5 to 19 s each on 4 vCPUs (AMD EPYC).", "def2-TZVPD single points in PySCF, in four functionals in SMD water, and in ωB97M-V also in C-PCM and a vacuum, 9 runs (3 to 22 atoms): 11 to 607 s each on 4 vCPUs (AMD EPYC, Intel Xeon).", "vibrations by B3LYP-D4 in C-PCM water, in PySCF, 4 runs (16 to 22 atoms): 155 to 415 s each on 16 vCPUs (AMD EPYC, Intel Xeon).", "a search of outer waters by a learned potential (OrbMol-v2, with a cheap continuum), 7 runs (42 to 58 atoms): 508 to 1,092 s each on 32 vCPUs (AMD EPYC).", "relaxation with outer waters by B3LYP-D4 in C-PCM water, in PySCF, 7 runs (42 to 58 atoms): 319 to 868 s each on 16 vCPUs (AMD EPYC, Intel Xeon).", "vibrations with outer waters by B3LYP-D4 in C-PCM water, in PySCF, 12 runs (42 to 58 atoms): 822 to 2,474 s each on 32 vCPUs (AMD EPYC, Intel Xeon).", "def2-TZVPD single points in PySCF, in three functionals in SMD water, 3 runs (55 atoms): 1,024 to 1,275 s each on 16 vCPUs (AMD EPYC, Intel Xeon).", "def2-TZVPD single points in PySCF, in three functionals in SMD water, 3 runs (42 atoms): 720 to 1,108 s each on 8 vCPUs (AMD EPYC, Intel Xeon).", "def2-TZVPD single points in PySCF, in three functionals in SMD water (58 atoms): 1,003 s on 32 vCPUs (AMD EPYC)."]}